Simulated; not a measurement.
{"formula": "C8H8OS2", "space_group": "P-1", "property": "relaxed structure and formation energy", "method": {"name": "r²SCAN+rVV10", "program": "dft", "known_error": "On molecular and organic crystals with hydrogen in our tests, none with a Hubbard U, it put 14 formation energies 0.1 eV per atom below their measured enthalpies, and made volumes 5% too small, on average. Its competing phases and elements may have used any of our builds. Put on one zero, their energies agreed within 0.13 meV per atom in nine of ten, but about one magnetic run in fifty ended in another state."}, "notes": ["The hull is built from a list of measured and predicted phases of these elements, in the same method. Most of those were relaxed by a learned potential and then loosely by DFT, which in a few left the potential's cell as it was.", "The formation energy leaves out zero-point energy, which matters with so much hydrogen.", "The cohesive energy is relative to free atoms, and not to free molecules.", "An organic compound can lie far above the hull and still keep, since its bonds change only over high barriers.", "The groups are judged by their atoms' distances, and leave out bonds to metals.", "A label such as C1 counts that element's sites, in the structure's order.", "The formation energy is relative to graphite, H₂ molecules, O₂ molecules and orthorhombic S₈.", "Our list of phases has no other structure of this formula, so none was compared.", "In a crystal of molecules, the gap in r²SCAN+rVV10 was typically 35 to 45% narrower than by G₀W₀ in our tests."], "structure": {"cell": {"a": 6.689, "b": 8.034, "c": 8.1, "alpha": 82.22, "beta": 85.82, "gamma": 62.79}, "sites": [["C", "2i", 0.0884, 0.3084, 0.3682], ["C", "2i", 0.1311, 0.1998, 0.085], ["C", "2i", 0.1637, 0.3311, 0.188], ["C", "2i", 0.1925, 0.1055, 0.4415], ["C", "2i", 0.2171, 0.0458, 0.6125], ["C", "2i", 0.2524, 0.9986, 0.1617], ["C", "2i", 0.2729, 0.9631, 0.3383], ["C", "2i", 0.3426, 0.846, 0.0754], ["H", "2i", 0.0488, 0.7601, 0.9199], ["H", "2i", 0.0696, 0.4771, 0.1335], ["H", "2i", 0.0954, 0.6318, 0.6256], ["H", "2i", 0.1362, 0.3875, 0.4431], ["H", "2i", 0.1554, 0.1523, 0.7009], ["H", "2i", 0.1906, 0.2124, 0.9569], ["H", "2i", 0.3409, 0.299, 0.1864], ["H", "2i", 0.3383, 0.8534, 0.9405], ["O", "2i", 0.3069, 0.8734, 0.6677], ["S", "2i", 0.4049, 0.7287, 0.4229], ["S", "2i", 0.4693, 0.6272, 0.1849]], "relaxed_in": "r²SCAN+rVV10", "before_relaxation": {"source": "a measured one from the Crystallography Open Database", "space_group": "P-1", "cell": {"a": 6.885, "b": 7.925, "c": 8.18, "alpha": 85.68, "beta": 89.92, "gamma": 64.42}, "sites": [["C", "2i", 0.084, 0.2941, 0.3718], ["C", "2i", 0.1367, 0.1848, 0.0883], ["C", "2i", 0.1548, 0.325, 0.1992], ["C", "2i", 0.1949, 0.0929, 0.4395], ["C", "2i", 0.2197, 0.0393, 0.6105], ["C", "2i", 0.2644, 0.9862, 0.1598], ["C", "2i", 0.2821, 0.9514, 0.3359], ["C", "2i", 0.3635, 0.8361, 0.0725], ["H", "2i", 0.0165, 0.7899, 0.9256], ["H", "2i", 0.0628, 0.4547, 0.1531], ["H", "2i", 0.0737, 0.6653, 0.6311], ["H", "2i", 0.1157, 0.3731, 0.4458], ["H", "2i", 0.1629, 0.135, 0.6841], ["H", "2i", 0.1904, 0.2013, 0.9787], ["H", "2i", 0.3057, 0.3085, 0.2044], ["H", "2i", 0.3595, 0.8504, 0.956], ["O", "2i", 0.3119, 0.8737, 0.6688], ["S", "2i", 0.4224, 0.717, 0.4096], ["S", "2i", 0.4972, 0.6179, 0.176]]}}, "values": {"formation_energy_eV_per_atom": -0.103, "energy_above_hull_meV_per_atom": 167, "cohesive_energy_eV_per_atom": 4.81, "band_gap_eV": 2.14, "gap_is_direct": false, "least_direct_gap_eV": 2.25, "density_g_per_cm3": 1.6, "volume_Å3_per_atom": 10.09, "magnetic_order": "none", "covalent_groups_of_non_metals_per_formula_unit": {"C8H8OS2": 1}, "dimensions_of_bonding": 0, "is_polar": false, "nearest_neighbours_Å": {"C–H": 1.09, "C–O": 1.26, "C–C": 1.36, "C–S": 1.71}, "neighbours": {"C1, C2 and C3": "2 H at 1.09 to 1.10 Å (107° apart) and 2 C at 1.50 to 1.53 Å (C–C–C 111 to 112°)", "C4 and C6": "3 C at 1.36 to 1.50 Å", "C5": "1 H at 1.10 Å, 1 O at 1.26 Å and 1 C at 1.40 Å (O–C–C 122°)", "C7": "2 C at 1.39 and 1.42 Å (123° apart) and 1 S at 1.74 Å", "C8": "1 H at 1.09 Å, 1 C at 1.36 Å and 1 S at 1.71 Å (C–C–S 118°)", "H1, H2, H3, H4, H5, H6, H7 and H8": "1 C at 1.09 to 1.10 Å", "O": "1 C at 1.26 Å", "S1 and S2": "1 C at 1.71 to 1.74 Å and 1 S at 2.13 Å (C–S–S 93 to 95°)"}, "lowest_mixture_of_other_formulas": [{"formula": "CH4", "space_group": "I-43m", "share_of_atoms": 0.395, "formation_energy_eV_per_atom": -0.258, "structure_is_from": "the Materials Project"}, {"formula": "C", "share_of_atoms": 0.342}, {"formula": "H2O", "space_group": "R-3", "share_of_atoms": 0.158, "formation_energy_eV_per_atom": -1.067, "structure_is_from": "the Materials Project"}, {"formula": "S", "share_of_atoms": 0.105}], "energy_above_that_mixture_meV_per_atom": 167}, "measured": ["Measured at 123 K: a = 6.885 Å, b = 7.925 Å, c = 8.180 Å, α = 85.68°, β = 89.92° and γ = 64.42° (The Journal of organic chemistry, 2016; COD 4036645). The relaxed volume is 4.4% smaller. In the measured cell, the relaxed fractional coordinates put every atom but H within 0.19 Å of its measured place, and every H within 0.27 Å. A measured place of H is often rough, above all where it was found with X-rays, which hardly see H and put it too near the atom that it is bonded to.", "Measured: volume 10.56 Å³/atom (123 K, diffraction)."], "notes_on_the_results": {"notes": ["DFT reaches this structure both by itself and after a learned potential has taken the relaxation's first steps. No distortion of lower symmetry was looked for, except any that an order of spins or orbitals brings, so the crystal may be unstable against one.", "The strongest bonds, judged by their lengths, form separate C₈H₈OS₂ groups, and the shortest contact between those is H–H at 2.15 Å. Between atoms other than H it is C–O at 3.30 Å.", "No moments survive from a start with parallel spins.", "The band gap is indirect, from the zone-boundary point k = (0, 0.5, 0.5) to a point near k = (0.36, 0.08, 0.45). The least direct gap lies at the zone-boundary point k = (0, 0.5, 0.5). Here k is in the reciprocal axes of the conventional cell."]}, "run_times": {"relaxation_and_ground_state": ["The learned potential PET-MAD, first guess at the structure, which DFT may not use (38 atoms): 20 s on 4 vCPUs (AMD EPYC).", "r²SCAN+rVV10 single point, 2 runs (38 atoms, spin-polarised): 11 s (36 k-points) and 12 s (24 k-points) on 16 vCPUs (AMD EPYC).", "r²SCAN+rVV10 relaxation, 5 runs (38 atoms): from 10 s (36 k-points, 2 steps) to 27 s (24 k-points, 16 steps) on 16 vCPUs (AMD EPYC), summing to 91 s.", "r²SCAN+rVV10 single point with band energies, 2 runs (38 atoms, 36 k-points): 7 s (bands at 22 k-points) and 13 s (bands at 106 k-points) on 16 vCPUs (AMD EPYC).", "Together these used 37 vCPU-minutes."]}}